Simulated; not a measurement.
{"formula": "Sc2PdAl6", "space_group": "P-3m1", "property": "optical response and colour of a metal", "method": {"name": "r²SCAN", "program": "dft", "known_error": "In our tests on 21 metals, its reflectance near 633 nm missed the measured one by 4 percentage points in the median, but by 19 to 28 in copper, TiN and AuAl₂, and in an earlier test by 38 in VN."}, "notes": ["The spectrum is that of independent particles, without local fields or spin–orbit coupling. The free electrons' damping isn't calculated, but taken as 0.1 eV. The transitions between bands are smeared by 0.1 eV, and their lifetimes, which would smooth peaks and dips, are left out.", "A reflectance is a flat surface's at normal incidence, and the colour is that of its mirror reflection in daylight. They and ε are means over polarisations. The film is free-standing and has that mean ε, and the sunlight is AM1.5G. The sphere is far smaller than the wavelength, and a value for a range is a mean over photon energy.", "The lowest plasmon is taken as the first energy at which ε₁ rises through zero with an ε₂ under 2, or under 5 if that zero is sharp. The strongest peak of energy loss can lie far higher. Over 8 eV ε₁ often grazes zero, so the plasmon can be many eV wide, and another zero could have counted. Its energy hasn't been tested against measurement."], "values": {"unscreened_plasma_energy_of_free_electrons_eV": 4.31, "least_unscreened_plasma_energy_over_polarisations_eV": 4.24, "polarisation_of_plasmon_and_onset": "none, as they are those of the mean ε", "lowest_plasmon_eV": 15.67, "interband_onset_eV": null, "reflectance_percent": {"450 nm": 54, "550 nm": 58, "633 nm": 59, "650 nm": 59}, "permittivity_at_633_nm": {"ε1": -3.6, "ε2": 23}, "interband_ε2": {"0.5 eV": 61, "0.75 eV": 45, "1 eV": 41, "1.25 eV": 39, "1.5 eV": 29, "2 eV": 22, "3 eV": 16, "5 eV": 8.5}, "plasmonic_quality_−ε1/ε2_at_633_nm": 0.16, "colour_CIELAB": {"L*": 81, "a*": 0, "b*": 3, "C*": 3}, "sunlight_absorbed_by_an_opaque_piece_percent": 38, "daylight_through_a_10_nm_film_percent": 21, "width_of_hyperbolic_range_eV": 0.0, "absorption_of_a_small_sphere_in_water_um2_per_um3": {"400 to 700 nm": 14, "700 to 1350 nm": 4.4}, "mean_interband_ε2_from_800_to_2500_nm": 42}, "structure": {"cell": {"a": 5.596, "c": 5.829}, "sites": [["Sc", "2d", "1/3", "2/3", 0.1236], ["Pd", "1a", 0, 0, 0], ["Al", "6i", 0.173, 0.827, 0.6816]], "relaxed_in": "r²SCAN", "starting_structure": "a calculated one from the Alexandria database"}, "ground_state": {"method": "r²SCAN", "program": "dft", "energy_above_hull_meV_per_atom": 94, "magnetic_order": "none"}, "notes_on_the_results": {"notes": ["The free electrons' plasma energy is 4.31 eV (4.3 across c and 4.2 along c). With the transitions between bands, the lowest plasmon lies at 15.67 eV, where the mean ε₁ rises through zero and ε₂, with the free electrons' part, is 0.30.", "The mean ε₂ of the transitions between bands is already over 1 at 0.3 eV, the lowest energy that is looked at, so no onset is given. A clear window, in which it stays under 1 just above the plasmon, is looked for only where the plasmon lies under 5 eV.", "At 633 nm, depending on the polarisation, it reflects 60% across c and 57% along c, a contrast of 3 points.", "The absorption of a small sphere of it in water has no strong, clear peak between 0.5 and 5 eV, but rises to 54 μm² per μm³ by 5 eV. The sphere's plasmon needs ε₁ near −3.5 and a small ε₂.", "From 2.21 eV to 3.01 eV, ε₁ is negative for one polarisation and positive for another. But to count as hyperbolic it has to be larger in size than ε₂ in both, and no such range is 0.05 eV wide. Within that stretch it comes nearest at 2.76 eV, where ε is −4.4 + 15i across c and 3.1 + 18i along c."]}, "run_times": {"this_property": ["r²SCAN single point with independent-particle optics (9 atoms, 486 k-points, 92 bands, k·p interpolation between the k-points): 94 s on 4 vCPUs (Intel Xeon)."]}}